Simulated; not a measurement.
{"formula": "PdAuBi", "space_group": "Cmcm", "property": "Bader charges", "method": {"name": "r²SCAN, with Bader's analysis of the density", "program": "our DFT code", "known_error": "In our tests on over 100 crystals, our DFT code's and VASP's mean charges of an element differed by 0.01 e in the median, and by about 0.3 e at most, in perchlorates, where our DFT code's match a calculation with all the electrons."}, "notes": ["A Bader charge is not an oxidation state: in a salt it's usually smaller, and in an alloy it also counts how the atoms share the space.", "Our own script averages the atoms' charges, and gives any maximum of the density on a bond between two like atoms of a non-metal or metalloid to those atoms.", "Electrons between the atoms, as in an electride, count as an atom's unless the density has a maximum there.", "The values leave out spin–orbit coupling."], "caution": "The crystal's structure or ground state is in some doubt; see the notes after the results.", "values": {"mean_charges_e": {"Pd": -0.29, "Au": -0.31, "Bi": 0.6}, "mean_basin_volumes_Å3": {"Pd": 18.0, "Au": 20.9, "Bi": 23.1}}, "structure": {"cell": {"a": 3.934, "b": 11.29, "c": 5.591}, "sites": [["Pd", "4c", 0, 0.3723, 0.25], ["Au", "4a", 0, 0, 0], ["Bi", "4c", 0, 0.6961, 0.25]], "relaxed_in": "r²SCAN", "starting_structure": "a calculated one from the Alexandria database"}, "ground_state": {"method": "r²SCAN", "program": "our DFT code", "energy_above_hull_meV_per_atom": 50, "magnetic_order": "none"}, "notes_on_the_results": {"notes": ["The remaining notes are on the crystal's structure and ground state.", "The crystal's relaxation moved far from the starting structure."]}, "run_times": {"this_property": ["Our DFT code, r²SCAN single point with Bader charges (6 atoms, 756 k-points): 27 s on 4 vCPUs (AMD EPYC)."]}}